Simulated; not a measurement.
{"formula": "Rb2Pb4O7", "space_group": "P-1", "property": "band gap under pressure", "method": {"name": "r²SCAN, from cells of slightly less and more volume with the shape and atoms relaxed, at 0 K", "program": "dft", "known_error": "In our tests of r²SCAN on nine mostly stiff crystals without moments, the gap's dE/d ln V was on average 1.0 eV from the measured one and its dE/dP 7 meV per GPa, though a soft crystal's error per GPa can be many times that."}, "notes": ["The slopes leave out spin–orbit coupling, which can change them.", "The remaining notes are on the crystal's structure and ground state.", "The gap in r²SCAN is typically 20 to 30% too narrow, by our tests."], "structure": {"cell": {"a": 6.685, "b": 7.393, "c": 10.446, "alpha": 101.59, "beta": 99.19, "gamma": 90.01}, "sites": [["Rb", "2i", 0.0764, 0.3309, 0.3148], ["Rb", "2i", 0.4185, 0.6685, 0.685], ["Pb", "2i", 0.0924, 0.8512, 0.3755], ["Pb", "2i", 0.2423, 0.1079, 0.9678], ["Pb", "2i", 0.2659, 0.6622, 0.0635], ["Pb", "2i", 0.4043, 0.1494, 0.6237], ["O", "2i", 0.0463, 0.8464, 0.1668], ["O", "2i", 0.1497, 0.9376, 0.5965], ["O", "2i", 0.1542, 0.3365, 0.6197], ["O", "2i", 0.2277, 0.8115, 0.9043], ["O", "2i", 0.3412, 0.6614, 0.3666], ["O", "2i", 0.3517, 0.0626, 0.4043], ["O", "2i", 0.4621, 0.1556, 0.8328]], "relaxed_in": "r²SCAN", "starting_structure": "a calculated one from the Materials Project"}, "values": {"gap_slope_with_pressure_meV_per_GPa": 27.8, "gap_slope_with_log_volume_eV": -1.04, "least_direct_gap_slope_with_log_volume_eV": -1.01, "hydrostatic_bulk_modulus_GPa": 37.5}, "ground_state": {"method": "r²SCAN", "program": "dft", "energy_above_hull_meV_per_atom": 0, "band_gap_eV": 1.36, "band_gap_with_spin_orbit_eV": 1.38, "magnetic_order": "none"}, "notes_on_the_results": {"notes": ["With 2% less and more volume (steps of 0.02 in ln V), and the shape and atoms relaxed, the pressure changes by +0.79 and −0.71 GPa, which is a bulk modulus of 37.5 GPa. Each 1% of volume changes a by 0.18%, b by 0.25% and c by 0.57%, and the angles too.", "The r²SCAN gap changes by +21 meV when squeezed and by −21 meV when stretched, so dE/d ln V is −1.04 eV and dE/dP is 27.8 meV per GPa.", "The least direct gap changes by +18 meV when squeezed and by −22 meV when stretched, so its dE/d ln V is −1.01 eV and its dE/dP is 26.9 meV per GPa."]}, "run_times": {"this_property": ["r²SCAN relaxation in a fixed cell, 9 runs (26 atoms, 90 k-points): from 36 s (3 steps) to 70 s (7 steps) on 16 vCPUs, summing to 8.4 min.", "r²SCAN single point with band energies, 3 runs (26 atoms, 24 k-points, bands at 38 k-points): 12 to 15 s each on 16 vCPUs (AMD EPYC), summing to 41 s.", "Together these used 2.4 vCPU-hours."]}}